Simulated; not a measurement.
{"material": "amorphous SiO₂/largely crystalline HfO₂ with an oxide layer of 50% Ag and 50% Ba", "family": "dipole layers between amorphous silica and largely crystalline hafnia", "design": {"dopant": "Ag", "codopant": "Ba", "share": 50}, "added_cations_1e14_per_cm2": {"Ag": 3.63, "Ba": 3.63}, "method": "Learned potentials made this structure. NEP89 quenched the two films, and PET-MAD relaxed them, and then, with every mass set to 25 u, melted the middle of the stack at 5000 K, held it at 3200 K for 4.5 ps, cooled it to 1400 K in 9 ps and then to 100 K, and relaxed it. r²SCAN at 500 eV (PAW, Γ point, dipole correction) then relaxed it for up to 12 steps, towards 0.12 eV/Å. Atoms tagged 0 stayed where the potentials put them, and those tagged 2 moved as one body. The undoped stacks' and crystalline oxides' values were calculated beforehand in the DFT code, with the same PAW files. A threshold shift is the vacuum step of a blank, which is the same stack with a layer of HfO₂, less this stack's.", "check_against_measurements": "This method missed its check: for six elements, differences between mean shifts were 0.32 V off, where 0.25 was allowed and predicting no change gives 0.44. That supports a large change's direction, and not its size. The other quantities are unchecked. No measured shift was compared for Ag. No measured shift was compared for Ba.", "limits": "There is no silicon channel, gate metal or fixed charge, and the layer was put at the interface by hand. The potentials have no explicit long-range electrostatics. PET-MAD's energies favour large dipoles more than r²SCAN's do, so it probably exaggerates differences between layers. The slab's free faces can set its gap. The melt's height is fixed by an assumed volume for each oxide, which the added thickness mostly repeats.", "note": "This is one small glass. Its step scatters from glass to glass by 0.6 to 1.2 V, depending on the layer, so only the mean of many is a prediction. A state's shares are as the DFT code divides it among the atoms, and another division would give other shares.", "zero_of_the_shifts": "The blank only adds HfO₂ to HfO₂, which should shift nothing, yet its vacuum step lies 0.26 ± 0.05 V from that of the stack with no layer, for an unknown cause. So the zero of these shifts is unsure by about that much, and those from the blank were mostly more negative than the measured ones.", "threshold_shift_of_all_cells_V": {"mean": -1.157, "standard_error": 0.089, "cells": 121, "mean_from_the_stack_with_no_layer": -0.899}, "r2SCAN": {"vacuum_step_hafnia_less_silica_eV": 0.701, "slab_gap_eV": 2.636, "highest_filled_state_shares": {"O": 0.54, "Si": 0.0, "Hf": 0.03, "Ag": 0.42, "Ba": 0.0}, "lowest_empty_state_shares": {"O": 0.52, "Si": 0.12, "Hf": 0.0, "Ag": 0.35, "Ba": 0.01}, "threshold_shift_V": -1.468, "largest_force_left_eV_per_angstrom": 0.084, "dopants": {"Ag": {"effective_coordination_number": 2.41, "oxygen_bond_angstrom": 2.226, "share_of_its_oxygens_on_Si": 0.7, "share_of_its_oxygens_on_Hf": 0.3}, "Ba": {"effective_coordination_number": 6.08, "oxygen_bond_angstrom": 2.735, "share_of_its_oxygens_on_Si": 0.52, "share_of_its_oxygens_on_Hf": 0.52}}, "Si_O_Si_bridges": 44, "oxygens_on_one_Si": 8, "O_O_bonds": 0}, "structure_from_the_learned_potentials": {"cell_angstrom": [10.5, 10.5, 29.0], "elements": "O Si Si O O Si Si O O Si O O O O O O Si Si O O O O O Si O O O O O Si O O Si Si Si O O O O O Si O Si O O Si O Si O O O O O O Si Si Si O Si O Si O O O O O Si Si Si O O O O O Hf O O O O O Hf O Hf O Hf O O O O Hf O O O O O Hf O Hf Hf O Hf O O Hf Hf O O O O Hf O O Hf O O Hf Hf O Hf Hf O Hf Hf O O O Hf O O O O Hf O Hf O O Hf Hf O O O O O O Ag O Ag Ba O Ba Ag Ag Ba Ba O O O O", "tags": "10001001011011011111001100001111101001110010110010011001110010110010011122221221212122121122222112222121121211221221121211111121211221122211111111111111111111", "positions_angstrom": [[1.449, 9.151, 15.019], [0.858, 0.258, 6.571], [0.683, 7.931, 6.223], [0.767, 7.976, 7.853], [6.461, 10.352, 14.675], [5.648, 7.048, 6.477], [1.409, 3.101, 6.636], [4.729, 6.119, 12.312], [6.904, 7.275, 5.425], [2.231, 10.24, 14.068], [10.068, 9.385, 12.684], [8.52, 2.298, 8.098], [1.708, 1.178, 14.487], [5.656, 0.294, 12.095], [2.857, 6.079, 7.942], [2.027, 8.721, 10.064], [3.273, 6.16, 13.165], [5.251, 0.417, 13.773], [9.151, 7.58, 11.084], [1.751, 5.592, 10.362], [10.346, 3.455, 6.378], [1.143, 9.414, 5.689], [2.191, 9.967, 12.429], [9.412, 9.181, 11.266], [4.306, 6.373, 5.821], [8.108, 4.556, 6.877], [7.948, 8.412, 7.51], [8.141, 2.042, 5.625], [8.04, 10.056, 11.285], [7.828, 2.698, 9.485], [7.923, 5.294, 11.625], [1.69, 3.028, 10.876], [5.014, 7.18, 11.103], [8.178, 8.204, 5.889], [6.63, 0.107, 10.804], [1.36, 10.481, 8.093], [1.685, 6.778, 5.695], [3.52, 1.471, 9.736], [6.222, 9.65, 9.485], [2.36, 7.347, 12.492], [8.206, 0.493, 6.179], [6.148, 6.028, 7.625], [8.88, 3.991, 11.901], [6.993, 0.261, 7.273], [2.514, 4.764, 12.733], [2.645, 8.69, 11.595], [1.627, 2.932, 8.223], [8.802, 3.104, 6.702], [10.119, 9.588, 9.836], [5.395, 8.51, 7.207], [6.852, 3.969, 9.128], [9.0, 3.175, 10.468], [4.299, 6.532, 9.834], [9.749, 0.4, 6.693], [2.838, 5.842, 6.348], [2.612, 2.721, 9.536], [8.0, 6.573, 10.662], [6.579, 7.337, 10.835], [6.639, 9.308, 7.942], [1.596, 1.596, 6.003], [1.413, 4.478, 11.543], [2.412, 4.269, 6.063], [4.279, 8.594, 11.377], [6.839, 1.613, 10.177], [9.667, 7.594, 5.699], [8.064, 9.692, 5.184], [3.091, 5.559, 9.425], [0.899, 9.18, 8.944], [7.376, 5.182, 8.194], [8.295, 6.112, 9.132], [10.418, 4.516, 12.16], [3.644, 4.04, 9.504], [4.728, 6.537, 22.005], [4.398, 8.286, 23.816], [3.249, 10.037, 23.39], [7.207, 4.787, 23.77], [8.529, 2.729, 19.027], [9.651, 8.29, 23.813], [7.249, 10.04, 21.81], [1.44, 2.899, 17.964], [0.586, 1.287, 22.283], [7.196, 5.496, 17.854], [5.842, 4.786, 22.291], [1.895, 10.024, 17.562], [3.252, 3.036, 23.387], [1.954, 4.792, 23.766], [4.954, 1.967, 14.015], [7.255, 6.531, 21.808], [9.384, 2.803, 16.08], [8.566, 9.429, 19.847], [4.725, 3.037, 21.997], [4.724, 10.039, 22.005], [9.976, 6.54, 22.0], [1.953, 1.287, 23.756], [9.65, 4.792, 23.816], [1.655, 10.052, 19.555], [3.326, 1.063, 19.404], [8.505, 6.537, 23.393], [5.84, 1.289, 22.295], [9.648, 1.283, 23.811], [8.504, 3.038, 23.398], [4.788, 6.712, 18.697], [2.0, 3.041, 21.804], [2.308, 2.796, 19.745], [3.241, 6.449, 19.859], [7.256, 3.037, 21.812], [0.846, 1.332, 20.231], [9.976, 3.041, 22.008], [10.137, 7.668, 17.087], [9.975, 3.305, 17.823], [9.97, 10.037, 21.995], [7.209, 8.286, 23.762], [0.159, 9.488, 16.692], [2.0, 10.034, 21.803], [2.004, 6.536, 21.803], [6.629, 2.959, 19.367], [6.618, 6.519, 19.442], [4.394, 1.291, 23.816], [5.003, 10.107, 19.381], [3.252, 6.536, 23.391], [1.928, 6.697, 18.447], [7.011, 9.945, 16.605], [0.077, 6.513, 19.14], [3.387, 8.851, 19.676], [0.516, 4.864, 20.142], [8.57, 7.478, 19.336], [0.591, 4.791, 22.289], [9.826, 5.27, 17.674], [1.957, 8.289, 23.76], [8.104, 3.088, 12.924], [0.569, 8.296, 20.217], [8.503, 10.036, 23.392], [7.206, 1.291, 23.771], [8.419, 6.548, 16.703], [6.116, 8.459, 20.193], [4.396, 4.783, 23.81], [0.59, 8.29, 22.285], [5.838, 8.288, 22.291], [7.308, 10.239, 18.638], [7.039, 8.039, 16.737], [6.114, 4.749, 20.216], [10.051, 10.026, 18.688], [3.903, 10.063, 14.29], [5.862, 1.297, 20.216], [6.008, 6.163, 14.715], [5.669, 2.704, 17.688], [3.858, 10.109, 8.711], [3.49, 1.758, 16.477], [3.768, 6.27, 14.662], [3.544, 7.981, 16.636], [9.213, 7.757, 13.867], [7.258, 2.939, 16.295], [5.317, 3.279, 11.975], [9.596, 1.286, 13.985], [8.956, 10.283, 16.057], [5.037, 10.098, 17.39], [8.149, 6.175, 14.82], [3.34, 4.497, 19.832]]}, "structure_after_r2SCAN": {"cell_angstrom": [10.5, 10.5, 29.0], "elements": "O Si Si O O Si Si O O Si O O O O O O Si Si O O O O O Si O O O O O Si O O Si Si Si O O O O O Si O Si O O Si O Si O O O O O O Si Si Si O Si O Si O O O O O Si Si Si O O O O O Hf O O O O O Hf O Hf O Hf O O O O Hf O O O O O Hf O Hf Hf O Hf O O Hf Hf O O O O Hf O O Hf O O Hf Hf O Hf Hf O Hf Hf O O O Hf O O O O Hf O Hf O O Hf Hf O O O O O O Ag O Ag Ba O Ba Ag Ag Ba Ba O O O O", "tags": "10001001011011011111001100001111101001110010110010011001110010110010011122221221212122121122222112222121121211221221121211111121211221122211111111111111111111", "positions_angstrom": [[1.707, 9.275, 14.904], [0.858, 0.258, 6.571], [0.683, 7.931, 6.223], [0.767, 7.976, 7.853], [6.795, 10.171, 14.438], [5.648, 7.048, 6.477], [1.409, 3.101, 6.636], [4.854, 6.108, 12.225], [6.904, 7.275, 5.425], [2.548, 10.308, 13.974], [10.261, 9.468, 12.556], [8.52, 2.298, 8.098], [2.153, 1.301, 14.326], [5.704, 0.27, 12.014], [2.857, 6.079, 7.942], [2.007, 8.693, 10.063], [3.452, 6.159, 13.151], [5.532, 0.333, 13.702], [9.27, 7.611, 11.001], [1.927, 5.538, 10.375], [10.346, 3.455, 6.378], [1.143, 9.414, 5.689], [2.426, 10.003, 12.347], [9.487, 9.218, 11.213], [4.306, 6.373, 5.821], [8.108, 4.556, 6.877], [7.948, 8.412, 7.51], [8.141, 2.042, 5.625], [8.083, 10.018, 11.277], [7.867, 2.729, 9.489], [8.094, 5.338, 11.624], [1.884, 2.978, 10.882], [5.118, 7.14, 10.999], [8.178, 8.204, 5.889], [6.703, 0.104, 10.768], [1.36, 10.481, 8.093], [1.685, 6.778, 5.695], [3.535, 1.354, 9.537], [6.261, 9.658, 9.471], [2.519, 7.35, 12.5], [8.206, 0.493, 6.179], [6.148, 6.028, 7.625], [9.026, 4.018, 11.88], [6.993, 0.261, 7.273], [2.666, 4.756, 12.762], [2.743, 8.672, 11.545], [1.627, 2.932, 8.223], [8.802, 3.104, 6.702], [10.106, 9.657, 9.758], [5.395, 8.51, 7.207], [6.852, 3.969, 9.128], [9.066, 3.232, 10.425], [4.468, 6.416, 9.737], [9.749, 0.4, 6.693], [2.838, 5.842, 6.348], [2.695, 2.661, 9.469], [8.118, 6.592, 10.624], [6.686, 7.33, 10.769], [6.639, 9.308, 7.942], [1.596, 1.596, 6.003], [1.601, 4.428, 11.553], [2.412, 4.269, 6.063], [4.349, 8.54, 11.194], [6.925, 1.62, 10.184], [9.667, 7.594, 5.699], [8.064, 9.692, 5.184], [3.216, 5.483, 9.376], [0.899, 9.18, 8.944], [7.376, 5.182, 8.194], [8.35, 6.091, 9.094], [10.588, 4.458, 12.129], [3.74, 3.957, 9.366], [5.323, 6.672, 21.832], [4.993, 8.422, 23.643], [3.844, 10.172, 23.217], [7.802, 4.922, 23.597], [9.099, 2.856, 18.895], [10.246, 8.425, 23.64], [7.844, 10.176, 21.637], [2.039, 3.072, 17.821], [1.18, 1.422, 22.11], [7.723, 5.567, 17.696], [6.437, 4.922, 22.118], [2.325, 10.18, 17.398], [3.847, 3.172, 23.214], [2.549, 4.928, 23.593], [5.326, 1.883, 14.038], [7.85, 6.666, 21.635], [9.992, 2.908, 15.986], [8.885, 9.558, 19.7], [5.32, 3.172, 21.824], [5.319, 10.175, 21.832], [10.572, 6.676, 21.827], [2.548, 1.422, 23.583], [10.245, 4.928, 23.643], [2.18, 10.174, 19.403], [3.909, 1.197, 19.204], [9.1, 6.673, 23.22], [6.435, 1.424, 22.122], [10.243, 1.418, 23.638], [9.099, 3.173, 23.225], [5.319, 6.864, 18.55], [2.595, 3.176, 21.631], [2.913, 2.936, 19.591], [3.747, 6.596, 19.692], [7.85, 3.173, 21.639], [1.432, 1.484, 20.044], [10.571, 3.176, 21.835], [10.594, 7.786, 16.927], [10.57, 3.446, 17.734], [10.565, 10.172, 21.822], [7.804, 8.422, 23.589], [0.524, 9.641, 16.642], [2.595, 10.17, 21.63], [2.599, 6.672, 21.63], [7.201, 3.093, 19.222], [7.15, 6.64, 19.256], [4.989, 1.427, 23.643], [5.523, 10.28, 19.159], [3.847, 6.671, 23.218], [2.454, 6.785, 18.248], [7.436, 9.979, 16.386], [0.598, 6.659, 18.978], [3.944, 9.004, 19.455], [1.061, 4.998, 19.953], [9.098, 7.603, 19.191], [1.186, 4.926, 22.116], [10.356, 5.388, 17.512], [2.552, 8.424, 23.587], [8.269, 3.102, 12.906], [1.243, 8.38, 20.037], [9.098, 10.172, 23.219], [7.801, 1.427, 23.598], [8.926, 6.594, 16.533], [6.742, 8.638, 19.994], [4.992, 4.918, 23.638], [1.184, 8.426, 22.112], [6.433, 8.424, 22.118], [7.757, 10.384, 18.384], [7.545, 8.09, 16.62], [6.688, 4.881, 20.05], [10.488, 10.109, 18.614], [4.188, 10.001, 14.201], [6.458, 1.413, 20.05], [6.327, 6.157, 14.677], [6.221, 2.817, 17.551], [3.858, 10.031, 8.509], [3.948, 1.887, 16.368], [4.045, 6.248, 14.614], [3.929, 8.116, 16.518], [9.496, 7.844, 13.789], [7.853, 3.036, 16.224], [5.603, 3.335, 12.157], [10.072, 1.444, 13.887], [9.358, 10.421, 15.875], [5.495, 10.215, 17.158], [8.502, 6.178, 14.674], [3.905, 4.654, 19.699]]}, "run_times": ["melt and quench of 2 cells with the learned potential PET-MAD, 64 runs (158 atoms): 1,926 to 5,491 s each on 4 vCPUs (AMD EPYC, Intel Xeon).", "r²SCAN relaxation, 122 runs (158 atoms): 113 to 1,238 s each on 16 vCPUs (AMD EPYC, Intel Xeon).", "HSE06 single point, 3 runs (158 atoms): 436 to 869 s each on 16 vCPUs (AMD EPYC, Intel Xeon)."]}